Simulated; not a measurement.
{"formula": "TiCoIn", "space_group": "P-62m", "property": "Bader charges", "method": {"name": "r²SCAN, with Bader's analysis of the density", "program": "our DFT code", "known_error": "In our tests on over 100 crystals, our DFT code's and VASP's mean charges of an element differed by 0.01 e in the median, and by about 0.3 e at most, in perchlorates, where our DFT code's match a calculation with all the electrons."}, "notes": ["Sites are numbered by element in the order of the structure's list, and are given only where an element's atoms differ by 0.05 e or more.", "A Bader charge is not an oxidation state: in a salt it's usually smaller, and in an alloy it also counts how the atoms share the space.", "Our own script averages the atoms' charges, and gives any maximum of the density on a bond between two like atoms of a non-metal or metalloid to those atoms.", "Electrons between the atoms, as in an electride, count as an atom's unless the density has a maximum there.", "The remaining notes are on the crystal's structure and ground state.", "r²SCAN puts the magnetic metals Cr, Fe and Co too low in energy beside many of their compounds, so one that has been made can seem unstable, most of all where that element is among its competing phases.", "r²SCAN can give a metal moments that are too large, or that the real one lacks, and can choose the wrong order."], "caution": "The crystal's structure or ground state is in some doubt; see the notes after the results.", "structure": {"cell": {"a": 7.261, "c": 3.106}, "sites": [["Ti", "3f", 0.3876, 0, 0], ["Co", "1a", 0, 0, 0], ["Co", "2d", "1/3", "2/3", 0.5], ["In", "3g", 0.7197, 0, 0.5]], "relaxed_in": "r²SCAN", "starting_structure": "a guess, made by putting other elements into a known structure and scaling its cell"}, "values": {"mean_charges_e": {"Ti": 1.27, "Co": -0.99, "In": -0.29}, "charges_of_unlike_sites_e": {"Co1": -0.77, "Co2": -1.09}, "mean_basin_volumes_Å3": {"Ti": 11.3, "Co": 16.8, "In": 19.1}}, "ground_state": {"method": "r²SCAN", "program": "our DFT code", "energy_above_hull_meV_per_atom": 161, "magnetic_order": "ferrimagnetic", "kind_of_order_is_decided_in_this_method": false}, "notes_on_the_results": {"notes": ["The remaining notes are on the crystal's structure and ground state.", "The magnetic order is undecided, since most of the net moment is that of Co spins, alone or in chains or layers, on which the other spins' couplings largely cancel, and no order was obtained that differs only in that these alternate."]}, "run_times": {"this_property": ["Our DFT code, r²SCAN single point with Bader charges (9 atoms, 784 k-points, spin-polarised): 49 s on 16 vCPUs (AMD EPYC)."]}}